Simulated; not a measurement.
{"formula": "In2O3", "crystal": "In2O3", "space_group": "Ia-3", "property": "how much a point defect lowers the lattice thermal conductivity", "of": {"defect": "Si on In's site", "site": "8a (0, 0, 0)", "charge": 1, "unpaired_electrons": 0, "guest's_distance_from_that_site_in_r²SCAN_Å": 0.0, "masses_amu": {"Si": 28.1, "In": 114.8}, "1e20_per_cm3_as_percent_of_the_atoms": 0.13}, "series": ["Defects on In's site in In2O3, at a charge of +1, as scatterers of heat", "Si on In's site in In2O3, at each charge, as a scatterer of heat", "Si on In's site in different crystals, at a charge of +1, as a scatterer of heat"], "method": {"programs": "VASP 6.6.1 for the forces, phono3py 4.13 for three-phonon scattering and the Boltzmann equation, FourPhonon 1.3 for four-phonon scattering, and our own scripts for the sum over the three lowest branches, isotope scattering (by Tamura's formula), relaxations, force constants and T-matrix", "steps": ["The defect's spin and starting structure were taken from a separate search of ours in VASP, among several structures. By that search's energies in r²SCAN, set against HSE06's band edges, this is its stable charge for Fermi levels from 0 to 2.58 eV above the valence-band top, in a gap of 2.61 eV.", "It was relaxed in r²SCAN in supercells of 80 and 160 sites, and from r²SCAN's structure in HSE06 and in PBEsol in 80, each at that method's own lattice constants, in a uniform background charge. Its distances and stretching constants are given for the large supercell in r²SCAN, and for the small one in the other two.", "In each of those, force constants were calculated for the guest and its first neighbours, and for any far-moved or spin-bearing atoms and their neighbours, by moves of ±0.02 Å, with symmetry used for equivalent atoms. In r²SCAN's small supercell that was done for the nearest 13 atoms, out to about the second neighbours, and every method takes the outer ones' part from there. HSE06 and PBEsol take the change from the small supercell to the large one from r²SCAN. Further out, to about 9 Å, the change in the force constants comes from the defect's strain and the pure crystal's third-order constants.", "Each phonon's rate of scattering is the T-matrix's, which holds to all orders for one defect in an endless crystal (after Mingo and others, 2010). It's averaged over the defect's orientations, multiplied by the concentration, and added to the phonon's other rates. A rate that is given for a frequency is a weighted mean over the phonons within about 12% of it, each scaled to it as the fourth power (or within about 20% and as the square, for the pure crystal's). So near a sharp resonance it can be far from the rate at that very frequency. Mass and bonds interfere, so their separate parts don't add up to the whole. A resonance here is a frequency at which one scattering channel's phase shift rises through an odd multiple of π/2, where that channel scatters as strongly as it can. It may be sharp or very broad, and is counted only if the shift goes on by at least 0.1π before it falls back. The shifts are found with the crystal's spectrum smoothed over about 0.2% of its highest frequency, so a resonance that needs a sharper feature of that spectrum, such as a flat band's edge, isn't counted. In 200 tests on coarser grids of frequencies and wavevectors, 96% gave the same result within 3%. In the others the lowest resonance moved by up to 60%, or was found on only one grid.", "The pure crystal was relaxed in each method, at 0 K and with no thermal expansion. HSE06's was relaxed in r²SCAN with the hybrid's change in the forces and stress added, as found in a supercell of 80 atoms.", "Its harmonic force constants come from moving each atom by ±0.02 Å, in r²SCAN in a supercell of 160 atoms. HSE06's and PBEsol's are those, plus the method's own difference from r²SCAN in 80 atoms. Each supercell has one k-point, away from Γ, and a cutoff of 420 eV. The dipoles' long-range part has VASP's Born charges in PBEsol, and the electronic permittivity in r²SCAN from our DFT code. It's multiplied by 1.06 in HSE06 and 0.88 in PBEsol, as fitted to their distant force constants.", "Its third- and fourth-order constants were fitted to the forces in small, randomly shaken supercells, in r²SCAN and in PBEsol. HSE06 has no fit of its own. It takes r²SCAN's, with the third order multiplied by 1.03, the ratio of the two methods' cubic forces in one shaken supercell.", "The conductivity is the lattice's alone, with three-phonon, four-phonon and natural isotope scattering, and is a mean over directions unless one is named. Relaxation times were summed over a mesh of 343 wavevectors, except in the three lowest branches, which our own script summed over 6,000 distinct ones that crowd towards Γ. There the three- and four-phonon rates are interpolated, with the three-phonon ones near Γ calculated on meshes two and four times as fine. For longer waves than were calculated, both are taken to fall as the square of the frequency. What the full solution of the Boltzmann equation adds to the relaxation times' result was taken from a mesh of 125 wavevectors, and the tunnelling between branches was added."], "known_error": "This method missed our pass mark against measurements at 300 K. For 11 impurities that give few free carriers, r²SCAN's added thermal resistivity is typically off by a factor of 1.6, either way, where the mark was 1.5. The worst three are off by 2.5 to 3, and the conductivity itself typically by 22%. Of 21 pairs of their samples that differ clearly, 15 are in the right order. A twelfth impurity gave no result. No oxide is in that check. It's much worse for dopants that give free carriers. For five in Si, 3C-SiC and GaN, the measured added resistivity is typically four times r²SCAN's, and can be far more, probably because the carriers' own scattering is left out. So these values aren't those of a crystal with that many free carriers. The change in the force constants is cut off beyond the nearest atoms, in every method alike. Against r²SCAN's own forces for a frozen sound wave, on ten dopants, that put the bonds' part of the scattering off by about 10% in the middle of the acoustic band, and by a typical factor of 1.5 (2.7 at worst) at the lowest frequencies tested, either way. Against published calculations of 12 defects, r²SCAN's added resistivity is within 40% for nine. For three shallow dopants it's about two to four times smaller than theirs, which we haven't explained."}, "results": {"r²SCAN": {"mean_conductivity_at_300_K_without_free_carriers_W_per_m_K": {"pure": 12.9, "1e17 per cm³": 12.9, "1e18 per cm³": 12.9, "1e19 per cm³": 12.8, "1e20 per cm³": 11.8, "1e21 per cm³": 8.27}, "defects_per_cm3_that_lower_it_by": {"a tenth": 1.3e+20, "half": "over 1e21"}, "with_1e20_defects_per_cm3": {"fall_at_300_K_percent": 8.1, "added_thermal_resistivity_at_300_K_m_K_per_kW": 6.8, "conductivity_at_300_K_with_part_of_the_scattering_W_per_m_K": {"the change of mass alone": 12.3, "the change of the bonds alone": 12.2}, "other_conductivities_W_per_m_K": {"at 200 K": {"pure": 22.4, "with_defects": 19.4}, "at 400 K": {"pure": 9.29, "with_defects": 8.76}, "at 600 K": {"pure": 6.12, "with_defects": 5.91}, "with boundaries that limit free paths to 20 nm, at 300 K": {"pure": 3.85, "with_defects": 3.55}, "with boundaries that limit free paths to 100 nm, at 300 K": {"pure": 6.41, "with_defects": 5.83}, "with boundaries that limit free paths to 1000 nm, at 300 K": {"pure": 10.1, "with_defects": 9.23}}, "below_which_half_of_the_heat_is_carried_by_relaxation_times_at_300_K": {"frequency_THz": {"pure": 1.6}, "free_path_nm": {"pure": 140}}, "mean_scattering_rates_of_phonons_at_300_K_per_ns": {"0.5 THz": {"by_the_defects": 0.016, "by_their_mass_alone": 0.0087, "by_their_bonds_alone": 0.007, "in_the_pure_crystal": 4.0}, "1 THz": {"by_the_defects": 0.26, "by_their_mass_alone": 0.13, "by_their_bonds_alone": 0.11, "in_the_pure_crystal": 14}, "1.5 THz": {"by_the_defects": 1.4, "by_their_mass_alone": 0.63, "by_their_bonds_alone": 0.65, "in_the_pure_crystal": 30}, "2 THz": {"by_the_defects": 4.9, "by_their_mass_alone": 2.0, "by_their_bonds_alone": 2.7, "in_the_pure_crystal": 52}, "3 THz": {"by_the_defects": 34, "by_their_mass_alone": 16, "by_their_bonds_alone": 25, "in_the_pure_crystal": 110}, "4 THz": {"by_the_defects": 55, "by_their_mass_alone": 28, "by_their_bonds_alone": 45, "in_the_pure_crystal": 190}}}, "lowest_resonance": {"frequency_THz": 4.0}, "the_guest's_neighbours": [{"to": "6 O", "distance_Å": 1.86, "stretching_constant_eV_per_Å2": 1.1}], "In's_neighbours_in_the_pure_crystal": [{"to": "6 O", "distance_Å": 2.19, "stretching_constant_eV_per_Å2": 4.3}], "principal_stiffnesses_against_moving_that_atom_alone_eV_per_Å2": {"Si": [16.1, 19.1, 19.1], "In in the pure crystal": [10.5, 19.1, 19.1]}}, "HSE06": {"mean_conductivity_at_300_K_without_free_carriers_W_per_m_K": {"pure": 12.3, "1e17 per cm³": 12.3, "1e18 per cm³": 12.3, "1e19 per cm³": 12.2, "1e20 per cm³": 11.4, "1e21 per cm³": 8.15}, "defects_per_cm3_that_lower_it_by": {"a tenth": 1.5e+20, "half": "over 1e21"}, "with_1e20_defects_per_cm3": {"fall_at_300_K_percent": 7.3, "added_thermal_resistivity_at_300_K_m_K_per_kW": 6.4, "conductivity_at_300_K_with_part_of_the_scattering_W_per_m_K": {"the change of mass alone": 11.8, "the change of the bonds alone": 11.7}, "other_conductivities_W_per_m_K": {"at 200 K": {"pure": 21.1, "with_defects": 18.6}, "at 400 K": {"pure": 8.93, "with_defects": 8.46}, "at 600 K": {"pure": 5.99, "with_defects": 5.8}, "with boundaries that limit free paths to 20 nm, at 300 K": {"pure": 3.85, "with_defects": 3.57}, "with boundaries that limit free paths to 100 nm, at 300 K": {"pure": 6.29, "with_defects": 5.76}, "with boundaries that limit free paths to 1000 nm, at 300 K": {"pure": 9.77, "with_defects": 8.97}}, "below_which_half_of_the_heat_is_carried_by_relaxation_times_at_300_K": {"frequency_THz": {"pure": 1.6}, "free_path_nm": {"pure": 130}}, "mean_scattering_rates_of_phonons_at_300_K_per_ns": {"0.5 THz": {"by_the_defects": 0.014, "by_their_mass_alone": 0.0082, "by_their_bonds_alone": 0.0059, "in_the_pure_crystal": 4.2}, "1 THz": {"by_the_defects": 0.24, "by_their_mass_alone": 0.12, "by_their_bonds_alone": 0.096, "in_the_pure_crystal": 14}, "1.5 THz": {"by_the_defects": 1.3, "by_their_mass_alone": 0.59, "by_their_bonds_alone": 0.59, "in_the_pure_crystal": 32}, "2 THz": {"by_the_defects": 4.4, "by_their_mass_alone": 1.8, "by_their_bonds_alone": 2.4, "in_the_pure_crystal": 55}, "3 THz": {"by_the_defects": 33, "by_their_mass_alone": 15, "by_their_bonds_alone": 25, "in_the_pure_crystal": 120}, "4 THz": {"by_the_defects": 60, "by_their_mass_alone": 26, "by_their_bonds_alone": 53, "in_the_pure_crystal": 210}}}, "lowest_resonance": {"frequency_THz": 4.1}, "the_guest's_neighbours": [{"to": "6 O", "distance_Å": 1.86, "stretching_constant_eV_per_Å2": 0.9}], "In's_neighbours_in_the_pure_crystal": [{"to": "6 O", "distance_Å": 2.18, "stretching_constant_eV_per_Å2": 4.2}], "principal_stiffnesses_against_moving_that_atom_alone_eV_per_Å2": {"Si": [16.6, 19.6, 19.6], "In in the pure crystal": [10.6, 19.2, 19.2]}}, "PBEsol": {"mean_conductivity_at_300_K_without_free_carriers_W_per_m_K": {"pure": 12.2, "1e17 per cm³": 12.2, "1e18 per cm³": 12.2, "1e19 per cm³": 12.1, "1e20 per cm³": 11.2, "1e21 per cm³": 7.86}, "defects_per_cm3_that_lower_it_by": {"a tenth": 1.3e+20, "half": "over 1e21"}, "with_1e20_defects_per_cm3": {"fall_at_300_K_percent": 8.0, "added_thermal_resistivity_at_300_K_m_K_per_kW": 7.1, "conductivity_at_300_K_with_part_of_the_scattering_W_per_m_K": {"the change of mass alone": 11.7, "the change of the bonds alone": 11.6}, "other_conductivities_W_per_m_K": {"at 200 K": {"pure": 21.1, "with_defects": 18.3}, "at 400 K": {"pure": 8.81, "with_defects": 8.31}, "at 600 K": {"pure": 5.85, "with_defects": 5.65}, "with boundaries that limit free paths to 20 nm, at 300 K": {"pure": 3.67, "with_defects": 3.39}, "with boundaries that limit free paths to 100 nm, at 300 K": {"pure": 6.1, "with_defects": 5.55}, "with boundaries that limit free paths to 1000 nm, at 300 K": {"pure": 9.62, "with_defects": 8.76}}, "below_which_half_of_the_heat_is_carried_by_relaxation_times_at_300_K": {"frequency_THz": {"pure": 1.5}, "free_path_nm": {"pure": 130}}, "mean_scattering_rates_of_phonons_at_300_K_per_ns": {"0.5 THz": {"by_the_defects": 0.019, "by_their_mass_alone": 0.0095, "by_their_bonds_alone": 0.0086, "in_the_pure_crystal": 4.2}, "1 THz": {"by_the_defects": 0.3, "by_their_mass_alone": 0.14, "by_their_bonds_alone": 0.13, "in_the_pure_crystal": 14}, "1.5 THz": {"by_the_defects": 1.6, "by_their_mass_alone": 0.69, "by_their_bonds_alone": 0.74, "in_the_pure_crystal": 31}, "2 THz": {"by_the_defects": 5.5, "by_their_mass_alone": 2.2, "by_their_bonds_alone": 3.0, "in_the_pure_crystal": 56}, "3 THz": {"by_the_defects": 35, "by_their_mass_alone": 16, "by_their_bonds_alone": 27, "in_the_pure_crystal": 120}, "4 THz": {"by_the_defects": 60, "by_their_mass_alone": 33, "by_their_bonds_alone": 44, "in_the_pure_crystal": 190}}}, "lowest_resonance": {"frequency_THz": 4.5}, "the_guest's_neighbours": [{"to": "6 O", "distance_Å": 1.87, "stretching_constant_eV_per_Å2": 1.4}], "In's_neighbours_in_the_pure_crystal": [{"to": "6 O", "distance_Å": 2.19, "stretching_constant_eV_per_Å2": 4.2}], "principal_stiffnesses_against_moving_that_atom_alone_eV_per_Å2": {"Si": [15.4, 18.4, 18.4], "In in the pure crystal": [9.8, 18.2, 18.2]}}}, "agreement": "At 300 K, 1e20 of these defects per cm³ lower the mean conductivity by 8.1% in r²SCAN, 7.3% in HSE06 and 8% in PBEsol. So the methods agree closely on the added resistivity, whose largest value is 1.11 times the smallest. Beside that of the In that it replaces, the guest's mean stiffness is 11% higher in r²SCAN, 14% higher in HSE06 and 13% higher in PBEsol. In every method the changes of mass and of the bonds scatter about equally. The lowest resonance is at 4.0 THz in r²SCAN, 4.1 THz in HSE06 and 4.5 THz in PBEsol.", "structure": {"host": {"cell_in_Å": {"r²SCAN": {"a": 10.176}, "HSE06": {"a": 10.151}, "PBEsol": {"a": 10.17}}, "sites_in_r²SCAN": [["In", "8a", 0.0, 0.0, 0.0], ["In", "24d", 0.2838, 0.0, 0.25], ["O", "48e", 0.0954, 0.1402, 0.6321]], "starting_structure": "a measured one from the Crystallography Open Database"}, "the_guest's_place_in_r²SCAN_as_fractions_of_the_cell": [0.0, 0.0, 0.0], "nearby_atoms_in_r²SCAN_in_Å_from_the_guest_with_x_along_a_and_y_in_the_plane_of_a_and_b": [["Si", 0.0, 0.0, 0.0], ["O", 0.73, -1.21, -1.21], ["O", -1.21, 0.73, -1.21], ["O", -1.21, -1.21, 0.73], ["O", -0.73, 1.21, 1.21], ["O", 1.21, -0.73, 1.21], ["O", 1.21, 1.21, -0.73], ["In", 2.14, 0.04, -2.49], ["In", -2.14, -0.04, 2.49], ["In", -2.49, 2.14, 0.04], ["In", 2.49, -2.14, -0.04], ["In", 0.04, -2.49, 2.14], ["In", -0.04, 2.49, -2.14]]}, "notes": {"on all the methods": ["These values are for this defect alone, spread at random, with no clusters or precipitates. The higher concentrations may be far more than the crystal can dissolve.", "A charged defect comes with free carriers or with other defects that balance its charge, and their own scattering is left out, as is any heat that carriers conduct. For a shallow dopant, the free carriers can scatter more than the dopant does.", "The charge's pull on the ions is included only within the supercell. In 16 tests in r²SCAN, carrying it on to 11 Å by Coulomb's law typically raised the added resistivity by about 10% (from −4 to +21%), so it's probably a little low here, unless other charges screen that pull. The rates at the lowest frequencies typically rose by half, and at most nearly threefold, while some others fell. In 56 more tests it moved the lowest resonance by over 10% in about a tenth, and at most by a factor of two.", "Spin–orbit coupling is left out.", "In r²SCAN, the added resistivity at 1e20 per cm³ changes by 3% without the finest mesh of wavevectors, by relaxation times, and by 2.3% if the second neighbours' own force constants come from the strain alone.", "The pure crystal's own force constants and scattering rates were calculated once beforehand, in 3,267 core-hours, which the runs below leave out.", "VASP prints its BRMIX warning once in a charged cell's first, rough run, since that starts from neutral atoms' density. That one is harmless."]}, "run_times": ["r²SCAN relaxation in VASP (80 atoms): 682 s on 16 vCPUs (Intel Xeon).", "r²SCAN force constants in VASP (80 atoms): 1,871 s on 16 vCPUs (Intel Xeon).", "the change in the force constants, and the supercell's stability, 4 runs: 2 to 3 s each on 4 vCPUs (AMD EPYC, Intel Xeon).", "r²SCAN relaxation in VASP (160 atoms): 1,116 s on 32 vCPUs (Intel Xeon).", "r²SCAN force constants in VASP, 4 runs (160 atoms): 2,147 to 3,843 s each on 32 vCPUs (AMD EPYC, Intel Xeon).", "the T-matrix, and the Boltzmann equation in phono3py, 3 runs: 260 to 291 s each on 16 vCPUs (Intel Xeon).", "the scattering's phase shifts, for any resonances, 3 runs: 86 to 90 s each on 16 vCPUs (AMD EPYC, Intel Xeon).", "HSE06 relaxation in VASP (80 atoms): 677 s on 32 vCPUs (AMD EPYC).", "HSE06 force constants in VASP, 2 runs (80 atoms): 1,647 to 2,055 s each on 32 vCPUs (AMD EPYC, Intel Xeon).", "PBEsol relaxation in VASP (80 atoms): 196 s on 16 vCPUs (AMD EPYC).", "PBEsol force constants in VASP (80 atoms): 882 s on 16 vCPUs (Intel Xeon)."]}